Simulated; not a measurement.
{"formula": "BaMg(SO4)2", "space_group": "R-3", "property": "elastic stiffness", "method": {"name": "r²SCAN, from the stresses under strains of about 1% with the atoms relaxed, at 0 K", "program": "dft", "known_error": "In our tests of r²SCAN on semiconductors and insulators without moments, the bulk modulus was typically 6% from the measured one (167 crystals), and the shear modulus 4%, mostly too high (57)."}, "notes": ["The constants are the independent ones, in Voigt's notation, with x along a and y in the plane of a and b.", "The first three moduli are a polycrystal's, as Hill's means of Reuss's and Voigt's bounds, and they give the sound speeds and the Debye temperature. The hydrostatic bulk modulus is a single crystal's, in the limit of zero pressure. The minimum conductivity is Cahill's estimate of what vibrations alone would carry in the same solid fully disordered, at high temperature, and isn't the crystal's.", "An elastically stable crystal can still have unstable vibrations.", "The remaining notes are on the crystal's structure and ground state.", "The gap in r²SCAN is typically 20 to 30% too narrow, by our tests."], "values": {"bulk_modulus_GPa": 57.8, "shear_modulus_GPa": 37.4, "young_modulus_GPa": 92.4, "poisson_ratio": 0.23, "elastically_stable": true, "elastic_constants_GPa": {"C11": 124, "C12": 30.4, "C13": 39.6, "C33": 69.3, "C44": 43.1, "C14": 13.0, "C15": 0.9}, "density_g_per_cm3": 3.85, "hydrostatic_bulk_modulus_GPa": 56.2, "bulk_modulus_bounds_GPa": [56.2, 59.5], "shear_modulus_bounds_GPa": [34.5, 40.4], "universal_anisotropy_index": 0.9, "bulk_over_shear_modulus": 1.54, "young_moduli_along_x_y_z_GPa": [95.6, 95.6, 48.9], "linear_compressibilities_along_x_y_z_per_TPa": [3.94, 3.94, 9.93], "longitudinal_sound_speed_km_per_s": 5.29, "transverse_sound_speed_km_per_s": 3.12, "mean_sound_speed_km_per_s": 3.45, "debye_temperature_K": 441, "minimum_lattice_thermal_conductivity_W_per_m_K": 1.2}, "structure": {"cell": {"a": 4.903, "c": 21.958}, "sites": [["Ba", "3a", 0, 0, 0], ["Mg", "3b", 0, 0, 0.5], ["S", "6c", 0, 0, 0.2431], ["O", "6c", 0, 0, 0.3109], ["O", "18f", 0.0249, 0.2986, 0.2227]], "relaxed_in": "r²SCAN", "starting_structure": "a calculated one from the Alexandria database"}, "ground_state": {"method": "r²SCAN", "program": "dft", "energy_above_hull_meV_per_atom": 5, "magnetic_order": "none"}, "run_times": {"this_property": ["r²SCAN relaxation in a fixed cell for the elastic constants, 5 runs (12 atoms, 196 k-points): from 5 s (1 step) to 26 s (5 steps) on 16 vCPUs (AMD EPYC), summing to 88 s."]}}